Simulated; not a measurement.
{"formula": "C8H10N4Se2", "space_group": "C2/c", "property": "spin–orbit splittings at the band edges", "method": {"name": "r²SCAN with spin–orbit coupling", "program": "dft", "known_error": "In our tests on 11 semiconductors with no atom heavier than tellurium, r²SCAN's split-off energies were typically 5% under the measured ones (in Carrier and Wei, arXiv:cond-mat/0403409), while its gaps are usually too narrow, and its spin splittings have had only one test against measurement (Sakano et al., arXiv:1205.3005)."}, "notes": ["The bands, and so the gap, were made self-consistent with spin–orbit coupling, with no atom moved.", "The crystal has an inversion, which with time reversal keeps every level twofold, so no band's spins are split.", "The remaining notes are on the crystal's structure and ground state.", "In a crystal of molecules, the gap in r²SCAN+rVV10 was typically 35 to 45% narrower than by G₀W₀ in our tests."], "structure": {"cell": {"a": 12.099, "b": 7.475, "c": 11.285, "beta": 98.14}, "sites": [["C", "8f", 0.0969, 0.2048, 0.0495], ["C", "8f", 0.1264, 0.3349, 0.85], ["C", "8f", 0.1433, 0.479, 0.5022], ["C", "8f", 0.1601, 0.3915, 0.3987], ["H", "8f", 0.0102, 0.1625, 0.026], ["H", "8f", 0.152, 0.091, 0.0425], ["H", "8f", 0.1438, 0.4368, 0.5938], ["H", "8f", 0.1089, 0.2575, 0.1404], ["H", "8f", 0.1791, 0.2518, 0.3877], ["N", "8f", 0.1224, 0.3469, 0.9702], ["N", "8f", 0.1489, 0.4924, 0.8045], ["Se", "8f", 0.1003, 0.1233, 0.7606]], "relaxed_in": "r²SCAN+rVV10", "starting_structure": "a measured one from the Crystallography Open Database"}, "values": {"r²SCAN_gap_without_the_coupling_eV": 2.25, "r²SCAN_gap_with_the_coupling_eV": 2.25, "valence_top_at": "Γ", "conduction_bottom_at": "Γ", "valence_spin_splitting_meV": 0, "valence_spin_splitting_coefficient_α_eV_Å": 0, "conduction_spin_splitting_meV": 0, "conduction_spin_splitting_coefficient_α_eV_Å": 0}, "ground_state": {"method": "r²SCAN+rVV10", "program": "dft", "energy_above_hull_meV_per_atom": 223, "magnetic_order": "none"}, "notes_on_the_results": {"notes": ["Without the coupling, neither edge is a threefold level that lies clear of the other bands, so no split-off energy is given.", "The remaining notes are on the crystal's structure and ground state.", "Its volume ends 6% smaller than in the measured structure from which it began. The calculation leaves out thermal and zero-point expansion."]}, "run_times": {"this_property": ["r²SCAN single point (48 atoms, 18 k-points): 14 s on 4 vCPUs (AMD EPYC).", "r²SCAN single point (48 atoms, 84 k-points): 16 s on 16 vCPUs (AMD EPYC).", "r²SCAN single point with band energies, 2 runs (48 atoms, 18 k-points): 8 s (bands at 5 k-points) and 15 s (bands at 54 k-points) on 16 vCPUs (AMD EPYC).", "r²SCAN+SOC single point with band energies (48 atoms, 18 k-points, with a search for the band edges over many further k-points): 18 s on 16 vCPUs (AMD EPYC).", "Together these used 16 vCPU-minutes."]}}